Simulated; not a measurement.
{"material": "amorphous Si₆₂Y₃₈ oxynitride with 37% N", "family": "silicate glasses and oxynitrides", "design": {"base": "Si", "second": "Y", "second_percent": 38, "third": null, "third_percent": 0, "fourth": null, "fourth_percent": 0, "nitrogen": 37}, "nominal_atomic_percent": {"N": 22.36, "O": 38.07, "Si": 24.53, "Y": 15.04}, "method": "One cell of this glass, which learned potentials quenched from the melt and DFT then relaxed. One cell's values scatter about the glass's. Springs kept the hot anions from pairing. So fast a quench leaves more disorder than a real glass has, and the composition may really crystallise or unmix. VASP then calculated the cells in r²SCAN+rVV10 at one k-point, without spin. A cell counts as relaxed if no force is over 0.15 eV/Å. A learned potential proposes how the ions follow a strain or a field, and directions in which it slides are pinned. That can leave one cell's modulus a fifth too high. The moduli are Voigt's averages, an upper bound. Neighbours are counted within 1.32 times the cation's usual distance to its three nearest anions, and their means are over the cations. The mean bond length averages each kind of bond's median. The formation energy is from the elements' crystals and molecules, whose runs had their own cutoff and k-meshes, with no correction. The electrons' responses are plain r²SCAN's. The spectrum is of independent electrons on a finer mesh, with the empty bands raised by HSE06's shift. Tauc's line is fitted where α is 30,000 to 200,000 per cm, and no gap is given where it ends well below the cells' lowest transitions. The index is at 633 nm, from ε∞ in a finite field, with that spectrum's dispersion.", "check_against_measurements": {"summary": "Against measurements on dense films and bulk glasses of oxides and oxynitrides, this method's mean error, and its root-mean-square error in a change, were: density 1% low and 5% (45 cases); Young's modulus 18% low and 21% (29 cases); index 1% high and 3% (34 cases); dielectric constant κ 3% low and 37% (76 cases); Tauc gap 13% low and 23% (31 cases, and 1 with no value). Over amorphous materials of all sorts, they were 1% high and 2% for 50 bond lengths, and 1% high and 13% for 53 coordination numbers. No formation energy or thermal conductivity was compared.", "properties": {"density": {"bar": "met", "least_change_taken_as_resolved": "12%"}, "Young's modulus": {"bar": "missed, with an error in a change of 21% (23% among films), against a bar of 11% and 64% for predicting no change", "least_change_taken_as_resolved": "26%"}, "refractive index": {"bar": "missed, with an error in a change of 4.1% among films, against a bar of 3.5% and 19% for predicting no change", "least_change_taken_as_resolved": "7%"}, "dielectric constant κ": {"bar": "missed, with an error in a change of 37% (45% among films), against a bar of 15% and 90% for predicting no change", "least_change_taken_as_resolved": "45%"}, "Tauc gap": {"bar": "missed, with an error in a change of 23%, against a bar of 9% and 39% for predicting no change", "least_change_taken_as_resolved": "26%"}, "mean bond length": {"bar": "missed, with an error in a change of 2.7% among films, against a bar of 2% and 22% for predicting no change", "least_change_taken_as_resolved": "4%"}, "mean coordination number": {"bar": "missed, with an error in a change of 13% (15% among films), against a bar of 10% and 69% for predicting no change", "least_change_taken_as_resolved": "17%"}}}, "atoms_in_the_cell": {"N": 23, "O": 38, "Si": 25, "Y": 15}, "density_g_per_cm3": 3.939, "youngs_modulus_gpa": 110.004, "mean_coordination": 4.925, "mean_bond_length_angstrom": 2.018, "formation_energy_ev_per_atom": -2.554, "static_dielectric_constant": 12.332, "refractive_index": 1.931, "tauc_gap_ev": 4.633, "bulk_modulus_gpa": 106.366, "shear_modulus_gpa": 41.429, "electronic_dielectric_constant": 3.626, "hse06_gap_between_levels_at_gamma_ev": 4.519, "failures": [], "structure_from_the_learned_potential": {"cubic_cell_side_angstrom": 10.78, "positions_angstrom": {"N": [[9.462, 6.033, 3.603], [10.422, 2.788, 8.774], [4.135, 3.907, 0.059], [0.556, 9.334, 10.569], [10.317, 7.563, 1.521], [10.605, 4.789, 1.421], [5.699, 1.724, 0.704], [2.637, 7.713, 6.926], [5.47, 1.631, 7.47], [4.398, 6.238, 9.264], [4.261, 7.711, 3.526], [4.745, 9.68, 1.392], [7.3, 8.518, 4.315], [3.69, 8.806, 9.491], [6.01, 7.184, 1.197], [8.523, 6.635, 6.036], [1.242, 5.104, 7.528], [2.72, 2.035, 6.421], [1.767, 3.517, 2.842], [6.117, 10.458, 9.725], [3.147, 7.329, 0.901], [3.851, 1.433, 9.276], [2.979, 1.551, 1.208]], "O": [[10.123, 5.295, 9.613], [8.472, 9.2, 6.655], [9.712, 10.134, 1.863], [8.895, 0.164, 4.657], [8.35, 6.054, 0.537], [8.011, 7.526, 8.675], [10.364, 3.31, 5.64], [0.17, 2.185, 0.902], [1.739, 9.945, 8.057], [6.247, 0.451, 5.151], [9.924, 2.609, 3.123], [1.401, 6.341, 3.038], [6.301, 4.225, 9.415], [7.201, 10.638, 1.682], [4.308, 2.406, 3.484], [8.798, 0.818, 10.536], [7.248, 3.692, 2.696], [4.524, 5.126, 2.514], [5.842, 7.532, 6.381], [2.077, 1.185, 3.821], [10.055, 10.54, 8.37], [0.695, 0.313, 5.599], [7.952, 1.514, 7.247], [1.335, 9.547, 2.488], [3.057, 10.066, 5.16], [6.918, 2.86, 5.25], [9.987, 8.542, 4.613], [10.444, 7.584, 7.768], [3.58, 5.505, 4.989], [8.245, 8.893, 0.173], [1.486, 3.757, 10.045], [1.624, 6.976, 9.299], [1.289, 0.887, 9.821], [4.057, 3.93, 7.957], [6.243, 5.919, 4.425], [0.606, 6.63, 5.581], [4.419, 10.009, 7.423], [8.391, 3.541, 0.136]], "Si": [[5.049, 0.34, 8.595], [9.327, 4.797, 0.231], [0.603, 2.311, 10.122], [3.09, 9.08, 7.941], [2.894, 2.191, 2.767], [8.593, 9.423, 5.028], [0.197, 9.077, 1.413], [4.715, 4.555, 9.41], [10.69, 6.199, 2.423], [3.156, 7.28, 9.977], [8.828, 7.76, 7.331], [3.857, 2.288, 7.674], [4.574, 7.963, 1.75], [8.523, 10.415, 0.716], [0.461, 4.307, 8.793], [4.13, 2.188, 0.129], [6.67, 1.613, 6.25], [5.823, 0.013, 0.664], [2.271, 0.711, 5.422], [6.996, 7.118, 5.272], [9.892, 6.897, 4.965], [1.212, 6.817, 7.555], [0.24, 3.273, 2.119], [0.595, 10.321, 9.174], [4.632, 6.033, 3.825]], "Y": [[6.287, 1.849, 3.144], [7.518, 2.164, 9.462], [10.085, 1.437, 6.953], [8.601, 3.98, 4.386], [2.076, 8.048, 4.348], [2.625, 5.088, 1.33], [6.151, 8.095, 9.864], [9.887, 7.544, 10.029], [1.544, 4.082, 5.407], [10.691, 0.563, 3.516], [5.147, 9.415, 5.185], [2.739, 10.193, 0.503], [4.235, 6.1, 6.988], [7.951, 7.692, 2.129], [6.333, 4.694, 1.04]]}}, "structure_relaxed_by_dft": {"cubic_cell_side_angstrom": 10.773, "positions_angstrom": {"N": [[9.435, 6.026, 3.586], [10.431, 2.781, 8.752], [4.139, 3.899, 0.066], [0.58, 9.322, 10.556], [10.316, 7.561, 1.517], [10.582, 4.784, 1.409], [5.69, 1.719, 0.729], [2.64, 7.699, 6.926], [5.448, 1.624, 7.475], [4.388, 6.223, 9.256], [4.255, 7.703, 3.521], [4.75, 9.681, 1.414], [7.289, 8.518, 4.316], [3.694, 8.793, 9.479], [6.014, 7.181, 1.196], [8.517, 6.644, 6.03], [1.244, 5.098, 7.514], [2.697, 2.014, 6.446], [1.752, 3.513, 2.843], [6.114, 10.451, 9.738], [3.152, 7.33, 0.901], [3.852, 1.421, 9.297], [2.968, 1.554, 1.226]], "O": [[10.119, 5.288, 9.594], [8.493, 9.219, 6.637], [9.726, 10.13, 1.844], [8.874, 0.181, 4.626], [8.347, 6.078, 0.511], [8.029, 7.535, 8.658], [10.353, 3.279, 5.629], [0.173, 2.172, 0.9], [1.761, 9.95, 8.047], [6.241, 0.459, 5.154], [9.897, 2.612, 3.111], [1.392, 6.326, 3.034], [6.297, 4.211, 9.384], [7.217, 10.625, 1.676], [4.301, 2.421, 3.501], [8.81, 0.836, 10.52], [7.226, 3.7, 2.708], [4.514, 5.127, 2.503], [5.84, 7.532, 6.396], [2.072, 1.193, 3.847], [10.052, 10.504, 8.36], [0.676, 0.283, 5.593], [7.936, 1.496, 7.255], [1.352, 9.55, 2.483], [3.045, 10.047, 5.171], [6.891, 2.884, 5.284], [9.976, 8.541, 4.58], [10.461, 7.59, 7.748], [3.567, 5.497, 4.983], [8.256, 8.896, 0.15], [1.491, 3.757, 10.048], [1.621, 6.963, 9.304], [1.297, 0.885, 9.811], [4.036, 3.915, 7.963], [6.227, 5.922, 4.438], [0.599, 6.612, 5.556], [4.439, 9.987, 7.418], [8.372, 3.546, 0.138]], "Si": [[5.047, 0.329, 8.605], [9.312, 4.803, 0.218], [0.603, 2.305, 10.108], [3.103, 9.067, 7.928], [2.884, 2.194, 2.784], [8.585, 9.429, 5.006], [0.216, 9.068, 1.408], [4.708, 4.545, 9.408], [10.67, 6.192, 2.412], [3.162, 7.272, 9.972], [8.843, 7.773, 7.313], [3.834, 2.269, 7.692], [4.573, 7.961, 1.756], [8.537, 10.414, 0.701], [0.471, 4.3, 8.78], [4.125, 2.188, 0.152], [6.649, 1.619, 6.262], [5.828, 0.012, 0.676], [2.254, 0.696, 5.442], [6.99, 7.123, 5.278], [9.879, 6.889, 4.945], [1.229, 6.809, 7.563], [0.227, 3.271, 2.11], [0.606, 10.309, 9.165], [4.623, 6.028, 3.821]], "Y": [[6.279, 1.853, 3.157], [7.504, 2.17, 9.456], [10.062, 1.41, 6.937], [8.582, 3.973, 4.39], [2.059, 8.041, 4.34], [2.611, 5.09, 1.32], [6.17, 8.075, 9.84], [9.895, 7.539, 10.014], [1.526, 4.088, 5.388], [10.683, 0.573, 3.508], [5.138, 9.419, 5.178], [2.747, 10.19, 0.496], [4.252, 6.063, 6.97], [7.952, 7.714, 2.124], [6.331, 4.71, 1.044]]}}, "run_times": ["melt and quench on the learned potential PET-MAD-S 1.6 (with VASP's single points, to correct its pressure), 6 runs (96 to 104 atoms): 4,412 to 11,951 s each on 4 vCPUs (AMD EPYC).", "r²SCAN+rVV10 relaxation in VASP, 6 runs (96 to 104 atoms): 299 to 509 s each on 16 vCPUs (AMD EPYC).", "r²SCAN response to a field in VASP, 4 runs (96 to 104 atoms): 682 to 3,179 s each on 16 vCPUs (AMD EPYC, Intel Xeon).", "r²SCAN+rVV10 force constants in VASP, 4 runs (96 to 104 atoms): 408 to 770 s each on 16 vCPUs (AMD EPYC, Intel Xeon).", "r²SCAN+rVV10 elastic constants in VASP, 6 runs (96 to 104 atoms): 674 to 1,360 s each on 16 vCPUs (AMD EPYC).", "HSE06 levels in VASP, 4 runs (96 to 104 atoms): 152 to 299 s each on 16 vCPUs (AMD EPYC).", "r²SCAN optical spectrum in VASP, 4 runs (96 to 104 atoms): 585 to 991 s each on 16 vCPUs (AMD EPYC)."]}